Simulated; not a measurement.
{"film": "amorphous Ga–Zn oxide (Ga:Zn = 1:5)", "defect": "one added F", "series": "Added F atoms in amorphous Ga–Zn oxide (Ga:Zn = 1:5), from site to site", "method": "Plane-wave PAW DFT in our DFT code, at the one k-point (¼, ¼, ¼) and at the film's own fixed lattice. r²SCAN found the structures, with the middle of a smooth cutoff at 330 eV in the searches and then at 540 eV. HSE06, DD-PBE0 and HISS are single points at those structures, at 510 eV. DD-PBE0 has 1/ε∞ = 0.288 of exact exchange, by the film's calculated ε∞, and HISS is a double range-separated hybrid. An even number of electrons was relaxed without spin, and then tested for a lower magnetic state in r²SCAN, but not in the hybrids. \"HSE06, relaxed\" is no single point, but has each structure converged again in HSE06. At each charge DFT relaxed starting structures about the site. Where a first round of those gave a form of the wanted sort, with an even number of electrons, a learned potential proposed more. The lowest form of that sort was taken, which needn't be the lowest in the cell. Where hops were searched, it then settled, step by step, into any lower minimum that it reaches with its charge kept, either over less than 0.2 eV or, if that minimum is no hop away, by a way no higher than its lowest hop. The film wasn't annealed about it. Only the ion F⁻ was searched, between the film's atoms or in the place of an O that it pushes out. The first starts lay within about 3.5 Å of the chosen O, and were followed wherever they relaxed to. A formation energy has the Fermi level at the same method's conduction edge, counts F from ½F₂ at rest, and has Kumagai and Oba's correction for a charge's images. The edges are from a 2×2×2 mesh through Γ. Electrons that spread over more than a quarter of the atoms are the band's, and give no value. Atoms' charges and spins, lengths and harmonic wavenumbers are r²SCAN's, the last with all but the defect's own atoms held. A free energy adds the ideal gases, those atoms' modes and an O₂'s spin states, less the chosen O's three modes for each O of the film that those atoms include or replace, and no other change in the film's vibrations or edges. To see whether the glass itself had relaxed, each of r²SCAN's forms was undone and relaxed, which can miss a gain. A form one hop away wasn't, and may include one. It's the end of a hop that was recorded, and others may end lower. In, Ga and Zn count as bonded to O, F or N within 2.65, 2.35 and 2.5 Å, and to Cl within 0.35 more. Two anions are bonded within 2.1 Å, or 2.3 with Cl. A metal's count of O leaves out an added O₂. Its bond to O is broken or made if it passes that length by 0.15 Å on both sides. Coordinates are in Å from the middle of the defect's anions, or from the O that has most of a lone hole, as are a form's distances to the chosen site and to other forms. The film's change leaves out any atom that is added or taken out, with its bonds.", "film's_making": "The film is modelled by 7 cubic, periodic and stoichiometric cells of 150 atoms, with no surface and no hydrogen of their own. A learned potential cooled each from a melt, at 30 K/ps from 1,900 to 700 K, at no pressure. Most compositions were cooled more slowly, but those like this one then tend to crystallise. 1 more of this film's cells was dropped for beginning to crystallise. r²SCAN relaxed the cells to zero pressure, though a cube keeps a shear stress of about 1 GPa, and aged them: it put a vacancy (neutral, and +2) or a proton at each O, or a hydride beside each metal atom, relaxed, undid that and relaxed again, and kept any form that was over 0.04 eV lower with no O–O or metal–metal bond. A wider search can still find lower ones. A sputtered or ALD film isn't made so, and its structure may differ.", "known_errors": "At 30 sites of ten such defects in three compositions, r²SCAN's search was repeated with up to twice the starts and other random shakes. Of their 55 forms, 51 kept their energy within 0.05 eV. The other four differed by 0.3 to 0.5 eV (20 to 35% of r²SCAN's mean gap), two each way, so a search can miss a lower form. In cells four times as large, relaxed again in r²SCAN at the lower cutoff and with no new search, 55 formation energies moved by 0.13 eV, and 39 levels by 0.12 (root mean squares; both about 9% of that gap). Those of charged added O, of two holes and of two trapped electrons moved by up to 0.5. At the same structures, 16 r²SCAN levels differed in VASP by 0.04 eV, and 47 formation energies by 0.08 (root mean squares; 3 and 6% of that gap).", "lab_check": "No energy or level of this defect in an amorphous film was compared with a measurement, so those and their trends with composition are unchecked. In crystals, the enthalpies of making ZnF₂ and GaF₃ from their metals' oxides and F₂, with O₂ given off, were compared with measured ones, at 298 K and with r²SCAN's harmonic modes. HSE06's were 2.5% off (0.05 eV for each F; a root mean square), within our bar of 0.2 eV, r²SCAN's and DD-PBE0's 3%, and HISS's 6%. HSE06's gap of amorphous InGaZnO₄ is 21% under measured ones, and DD-PBE0's and HISS's are 8 to 9% over.", "cell": {"atoms": "Ga12 Zn60 O78", "side_Å": 12.24, "film's_density_g/cm³": 5.27}, "site": "cell 6, site 100, an O that was chosen at random, apart from its cell's others", "cell's_gap_eV": {"r²SCAN": 1.38, "HSE06": 2.57, "DD-PBE0": 3.63, "HISS": 3.46, "HSE06, relaxed": 2.59}, "calculated_static_permittivity_in_the_correction": 11.1, "charges": [{"charge": "−1", "starting_structures": "45", "it_is": "a fluoride ion", "its_anions": [{"atom": "F", "its_metals_(and_how_many_O_each_has)": "Zn at 2.00 Å (4 O), Zn at 2.14 Å (4 O), Zn at 2.37 Å (4 O)", "Bader_charge_e": -0.81}], "from_the_chosen_site_Å": 3.25, "film's_change": {"furthest_move": "O by 0.25 Å"}, "atoms_within_3.5_Å_xyz": "F 0.00 0.00 0.00; Zn -0.88 -1.77 0.33; Zn 1.25 -0.26 -1.71; Zn -0.61 2.21 -0.60; O 1.30 1.78 -1.27; Zn 1.85 1.95 0.60; O -1.94 -1.57 -1.29; O 0.47 -2.16 1.80; Ga -2.06 0.11 -1.98; O -0.42 0.08 -2.87; O -2.42 1.40 -0.77; O 2.27 -1.78 -0.62; O 2.42 0.49 1.80; O 0.14 2.87 1.14; Zn 1.23 -0.71 2.80; O -2.06 -1.44 2.06", "its_own_atoms'_wavenumbers_cm⁻¹": [377, 210, 197], "formation_energy_eV": {"r²SCAN": -3.15, "HSE06": -3.18, "DD-PBE0": -3.69, "HISS": -3.84, "HSE06, relaxed": -3.18}, "of_which_the_images'_correction_in_r²SCAN_eV": 0.13, "to_add_for_a_free_energy_eV": {"against": "1 bar of F₂", "100 °C": 0.32, "250 °C": 0.43}}], "note_on_the_runs": "A run of rough relaxations has up to four, with the time of all and the steps of the longest.", "run_times": ["rough r²SCAN relaxations of a search, in our DFT code, 14 runs (150 to 151 atoms): 62 to 724 s each on 4 vCPUs (AMD EPYC, Intel Xeon).", "relaxations with a learned potential, and not DFT (151 atoms): 5 s on one shared H100.", "r²SCAN relaxation and single point, in our DFT code, 2 runs (150 to 151 atoms): 141 to 641 s each on 8 vCPUs (AMD EPYC, Intel Xeon).", "single points in HSE06, DD-PBE0, HISS, with the search for lower states, in our DFT code, 2 runs (150 to 151 atoms): 59 to 67 s each on one H100.", "HSE06 relaxation and single point, in our DFT code, 2 runs (150 to 151 atoms): 18 to 19 s each on one H100.", "r²SCAN force constants by finite differences, in our DFT code, 2 runs (150 to 151 atoms): 168 to 183 s each on 8 vCPUs (AMD EPYC).", "the molecule F₂ in each method, with its modes, in our DFT code (2 atoms): 238 s on 8 vCPUs (AMD EPYC 9755).", "single points in r²SCAN, HSE06, DD-PBE0, HISS, with the search for lower states, in our DFT code (150 atoms): 99 s on one H100.", "single points in HSE06, with the search for lower states, in our DFT code (150 atoms): 33 s on one H100."]}